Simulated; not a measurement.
{"formula": "Na4(SeO4)2·3H2O", "space_group": "Fdd2", "property": "orbital make-up of the electronic states", "method": {"name": "r²SCAN, with Löwdin's projections of the states", "program": "our DFT code", "known_error": "In our tests on 61 crystals, our DFT code and VASP agreed within 0.05 eV on a centre and 1 point on a share nine times in ten, but another choice of orbitals often changes a share by 10 to 60% of itself, and typically moves a centre by 0.1 eV, or by 0.3 for an early metal's d and 0.7 for a metal's p."}, "notes": ["Our DFT code projects the states on free atoms' orbitals, made orthogonal by Löwdin's method, and our own script averages over energy, so counts and shares are approximate.", "A shell's centre is the mean energy of the middle 80% of its filled states, over all its element's atoms, and its marks are the means around their 10% and 90% points. Its count includes its share of the bonds, so a formally empty shell has one too.", "What a shell has below the lowest energy that is counted, as in the 2s bands of N, O and F, is left out, so its count can be short.", "Energies are from the valence-band top, and states are counted down to −12 eV. A shell may have gaps between its marks, so its centre is a mean and needn't be a level. Weight in a distant band can pull a mark far out, and the centre too.", "The shares of the highest filled and the lowest empty state are means over any states that are degenerate with them. Those within 0.3 eV can differ, since a flatter band nearby can outweigh that state.", "These states are calculated without spin–orbit coupling, which would split Se 4p.", "The remaining notes are on the crystal's structure and ground state.", "The gap in r²SCAN is typically 20 to 30% too narrow, by our tests."], "caution": "Some of these results are doubtful; see the notes after them.", "values": {"filled_shells": {"H 1s": {"electrons_per_atom": 0.4, "centre_eV": -6.16, "lower_mark_eV": -7.0, "upper_mark_eV": -3.4}, "Se 4p": {"electrons_per_atom": 1.4, "centre_eV": -4.87, "lower_mark_eV": -5.2, "upper_mark_eV": -3.7}, "O 2p": {"electrons_per_atom": 5.0, "centre_eV": -2.08, "lower_mark_eV": -5.8, "upper_mark_eV": -0.2}}, "shares_within_0.3_eV_of_the_valence_band_top_percent": {"O 2p": 99, "the rest": 1}, "shares_within_0.3_eV_of_the_conduction_band_bottom_percent": {"O 2p": 25, "H 1s": 4, "the rest": 71}, "shares_of_the_highest_filled_state_percent": {"O 2p": 99, "the rest": 1}, "shares_of_the_lowest_empty_state_percent": {"O 2p": 21, "H 1s": 4, "the rest": 75}}, "structure": {"cell": {"a": 8.61, "b": 35.125, "c": 6.745}, "sites": [["Na", "16b", 0.043, 0.2465, 0], ["Na", "16b", 0.0936, 0.3451, 0.8045], ["H", "16b", 0.0242, 0.0213, 0.4328], ["H", "16b", 0.0607, 0.1648, 0.7311], ["H", "16b", 0.0717, 0.1352, 0.8985], ["Se", "16b", 0.0109, 0.0619, 0.0634], ["O", "8a", 0, 0, 0.5228], ["O", "16b", 0.061, 0.3948, 0.5605], ["O", "16b", 0.1044, 0.0537, 0.2734], ["O", "16b", 0.1156, 0.2181, 0.2917], ["O", "16b", 0.1172, 0.3972, 0.0436], ["O", "16b", 0.1127, 0.3067, 0.1309]], "relaxed_in": "r²SCAN", "starting_structure": "a measured one from the Crystallography Open Database"}, "ground_state": {"method": "r²SCAN", "program": "our DFT code", "energy_above_hull_meV_per_atom": 0, "magnetic_order": "none"}, "notes_on_the_results": {"notes": ["The rest of the states lies in shells that aren't named, such as most elements' outer s, or in no orbital, as between the atoms. At the conduction-band bottom it is so large that the named shells are a poor description. Most metals' empty p shells aren't projected on, so their neighbours' counts and shares take in part of that weight."]}, "run_times": {"this_property": ["Our DFT code, r²SCAN single point with density of states (46 atoms, 5×5×5 k-mesh, 11×11×11 k-mesh for the density of states): 4.5 min on 16 vCPUs (AMD EPYC)."]}}